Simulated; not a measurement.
{"formula": "LaMgGe", "space_group": "P4/nmm", "property": "plasma frequency and Fermi velocity", "method": {"name": "r²SCAN", "program": "The DFT code and BoltzTraP2 26.3.1", "known_error": "In our tests on 28 metals, its plasma frequencies missed the measured ones by 13% in the median and were mostly too high, most of all in the magnets Fe and FeSn, at 1.7 and 2.6 times the measured."}, "notes": ["BoltzTraP2 interpolated the bands from 324 irreducible k-points. The sums over the Fermi surface are at 300 K, without spin–orbit coupling. The plasma frequency is Drude's, unscreened. All electrons are taken to have one mean free path λ, which isn't calculated. Correlations that make electrons heavier are left out.", "These are the figures of the magnetic order that is given, and can change much with that order.", "The remaining notes are on the crystal's structure and ground state.", "r²SCAN can give a metal moments that are too large, or that the real one lacks, and can choose the wrong order."], "structure": {"origin_choice": 2, "cell": {"a": 4.369, "c": 7.806}, "sites": [["La", "2c", 0.25, 0.25, 0.3535], ["Mg", "2a", 0.75, 0.25, 0], ["Ge", "2c", 0.25, 0.25, 0.7749]], "relaxed_in": "r²SCAN", "starting_structure": "a calculated one from the Alexandria database"}, "values": {"plasma_frequency_eV": 2.04, "rms_fermi_velocity_1e5_m_per_s": 3.64, "resistivity_times_mean_free_path_1e-16_ohm_m2": 46.3, "lowest_plasma_frequency_eV": 1.96, "highest_plasma_frequency_eV": 2.07, "resistivity_times_mean_free_path_along_best_axis_1e-16_ohm_m2": 43.8, "resistivity_times_mean_free_path_along_worst_axis_1e-16_ohm_m2": 52.3, "spin_polarisation_of_current_percent": 47}, "ground_state": {"method": "r²SCAN", "program": "dft", "energy_above_hull_meV_per_atom": 1, "magnetic_order": "ferromagnetic"}, "notes_on_the_results": {"notes": ["The plasma frequency is 2.07 eV in the ab plane and 1.96 along c, with a root mean square of 2.04.", "The resistivity times λ is 43.8 × 10⁻¹⁶ Ω m² in the ab plane and 52.3 along c, with a harmonic mean of 46.3.", "The mean plasma frequency is 1.75 eV for the majority spin and 1.05 eV for the minority spin, which add in squares. In these sums the two spins have 0.17 and 0.12 states per eV and atom, with root-mean-square velocities of 4.08 and 2.91 × 10⁵ m/s. With one relaxation time, the current's spin polarisation is 47%, in favour of the majority spin."]}, "run_times": {"this_property": ["r²SCAN single point with band energies, 5 runs (6 atoms, 576 k-points, spin-polarised): from 12 s (bands at 60 k-points) to 24 s (bands at 320 k-points) on 16 vCPUs (AMD EPYC), summing to 96 s.", "BoltzTraP2, band interpolation and Boltzmann transport, 3 runs (6 atoms): from 5 s (8 bands, 60 irreducible k-points) to 6 s (9 bands, 324 irreducible k-points) on 4 vCPUs (Intel Xeon), summing to 16 s.", "Together these used 27 vCPU-minutes."]}}